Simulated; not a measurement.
{"formula": "CsK2PtO2", "space_group": "Pnnm", "property": "effective masses", "method": {"name": "r²SCAN+rVV10 without spin–orbit coupling or phonons, as the bare bands' conductivity masses, averaged over each edge's carriers at 300 K", "program": "The DFT code and BoltzTraP2 26.3.1"}, "notes": ["A carrier's mass is the harmonic mean over directions.", "The distance to the next band is the least at one k-point, among the states within 0.1 eV of the edge.", "A density-of-states mass is that of one band with both spins which would hold as many carriers.", "Spin–orbit coupling on its heavy atoms can change the masses markedly.", "The moments are held in their order, which a real crystal may have lost at 300 K. Another order, even of nearly the same energy, can halve or double a heavy mass.", "Coordinates of k are in the reciprocal axes of the conventional cell.", "The remaining notes are on the crystal's structure and ground state.", "Without a U, the gap in r²SCAN+rVV10 of a compound with moments on an open d shell can be several times too narrow.", "The magnetic orders were compared without spin–orbit coupling, which is strong on Pt, and can change which is lowest.", "r²SCAN+rVV10 can choose the wrong magnetic order, or give one to a crystal that really has none."], "caution": "Some of these results are doubtful; see the notes after them.", "values": {"electron_mass_mₑ": 9.1, "electron_masses_by_direction_mₑ": {"along b": 7.7, "along c": 9.6, "along a": 11}, "electron_density_of_states_mass_mₑ": 6.2, "effective_density_of_conduction_states_at_300_K_per_cm3": 3.9e+20, "conduction_bottom_at": "Γ", "distance_to_the_next_conduction_band_of_its_spin_eV": 0.0, "distance_to_the_conduction_bottom_of_the_other_spin_eV": 1.19, "hole_mass_mₑ": 10, "hole_masses_by_direction_mₑ": {"along a": 7.8, "along b": 12, "along c": 12}, "hole_density_of_states_mass_mₑ": 10, "effective_density_of_valence_states_at_300_K_per_cm3": 8.4e+20, "valence_top_at": "near k = (0.34, 0, 0)", "distance_to_the_next_valence_band_of_its_spin_eV": 0.0, "distance_to_the_valence_top_of_the_other_spin_eV": 0.26}, "structure": {"cell": {"a": 6, "b": 10.137, "c": 4.652}, "sites": [["Cs", "2a", 0, 0, 0], ["K", "4g", 0.4215, 0.2264, 0], ["Pt", "2c", 0, 0.5, 0], ["O", "4g", 0.2264, 0.636, 0]], "relaxed_in": "r²SCAN+rVV10", "starting_structure": "a calculated one from the Open Quantum Materials Database"}, "ground_state": {"method": "r²SCAN+rVV10", "program": "dft", "energy_above_hull_meV_per_atom": 2, "magnetic_order": "ferromagnetic", "kind_of_order_is_decided_in_this_method": false}, "notes_on_the_results": {"notes": ["The gap of these bands, 0.31 eV, is well under HSE06's, 1.65, but HSE06 can overstate the gaps of such compounds, so either may be the nearer.", "The real crystal may be a metal, without these band edges.", "The remaining notes are on the crystal's structure and ground state.", "The magnetic order is undecided, since the lowest states are too close to rank with confidence."], "on_the_method": {"known_error": "We have no test on magnets or on bands as narrow as its electrons' and holes', whose masses depend strongly on the functional, and whose real carriers often hop as small polarons."}}, "run_times": {"this_property": ["r²SCAN+rVV10 single point with band energies, 6 runs (12 atoms, 140 k-points, spin-polarised): from 12 s (bands at 42 k-points) to 39 s (bands at 320 k-points) on 16 vCPUs, summing to 2.1 min.", "BoltzTraP2, band interpolation and Boltzmann transport (12 atoms, 6 bands, 332 irreducible k-points): 4 s on 4 vCPUs (Intel Xeon).", "Together these used 34 vCPU-minutes."]}}